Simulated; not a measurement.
{"material": "amorphous SiO₂", "defect": "interstitial Cu", "method": "These results are calculated by density functional theory, in the hybrid HSE06 unless a key names another functional. The film is modelled by 6 periodic cells, with no surface, which were chosen from 12 for a low energy, a wide gap and few dangling bonds. First the learned potential PET-MAD-S 1.6 quenched them from the melt at about 80 K/ps, with springs to keep hot anions from pairing. r²SCAN then aged each by keeping whichever of over 100 local disturbances lowered it, and r²SCAN+rVV10 relaxed it to zero stress. Plain r²SCAN then relaxed its atoms once more. Each site is a random hollow of a cell. The film only relaxes about the defect, and isn't melted or annealed with it, so an impurity that was there during growth may be bonded otherwise. The search can move the defect by a bond or more, and to another place at each charge. Our plane-wave PAW DFT code relaxed each charge at fixed volume and spin, first in r²SCAN (500 eV) from distorted starts and from the neighbouring charges' structures, and then in HSE06 (450 eV) from the best of those, at the k-point (¼, ¼, ¼), with Γ too for the band edges. Spin–orbit coupling and zero-point motion are left out. Charged cells have Kumagai and Oba's correction, and vertical levels that of Gake et al., both in our own code, with the film's dielectric constants from perturbation theory in r²SCAN, at Γ in one to three of its cells.", "known_error": "In our tests, mostly on vacancies, H and main-group guests in oxides and nitrides, a site's thermodynamic level in HSE06 moved by 0.05 eV in VASP at the same structures (root mean square), by 0.2 in a cell four times as large, and by 0.2 with 60% more starts, which moved a mean of six sites by 0.1. Most hardly moved, and a few by 1 eV or more. Those starts moved HSE06's vertical levels by 0.4 eV, and formation energies in both HSE06 and r²SCAN by 0.2, apart from two sites in Si₃N₄. Where we compared them, HSE06's gaps of such cells lay from about 1.5 eV under measured ones (SiO₂ and AlN) to about 1 over (Nb₂O₅), so whether a level near an edge is in a real film's gap isn't settled.", "check_against_measurements": "In HSE06, eleven vertical levels in amorphous oxides were 0.9 eV from measured absorption, photoemission and detrapping energies (root mean square), which misses our bar of 0.6, though an absorption also has the attraction that these leave out. The error in a change was 1.2 eV, against 2.1 for predicting none. HSE06's thermodynamic levels in two silicate glasses failed against redox potentials in melts: under 80% of pairs were in order, and changes were worse than predicting none. A melt compensates each charge and these cells don't, and the errors follow the defect's charge, by about 1 eV for each unit.", "warnings": ["Some of these results are doubtful; see the notes after them."], "definitions": "A level is the Fermi level at which two relaxed charges are equal in energy, whatever barrier lies between them. A vertical level keeps the atoms of its first charge, and has no attraction between electron and hole. Each method's edges are its own highest filled and lowest empty levels of the same cell with nothing added. They can be tail states, and they and the film's own traps can lie on the miscoordinated atoms that a fast quench leaves. U is the level at which a charge gains an electron less that at which it loses one. It is given only at sites where every carrier is on or beside the defect, and the spin on the Cu changes in both steps with no bond between anions made or broken, so its mean needn't be the difference of the mean levels. A carrier counts as spread if under about half of it lies in a sphere of 15 atoms' volume. So small a cell can't hold a shallow, hydrogen-like state. A state with no unpaired electron is spin-restricted. Each method has its own state of each charge, which is the lowest that it found, except that one with a spread carrier has to be 0.7 eV lower to count, and one with a carrier trapped elsewhere 0.5 eV. Charges that weren't tried can be lower, as the film itself can trap further carriers. A bond is any contact within 0.45 Å of the covalent radii's sum that no third atom bridges at over 80°. Formation energies have the Fermi level at the method's own valence edge, and exchange atoms with fcc Cu. They leave out what the glass itself gained, where undoing the defect shows a gain. If the Cu held all the change, its formal valence would be the charge.", "charges_tried": ["+2", "+1", "0", "−1"], "charges_left_out_as_too_large_for_the_cell": ["+3"], "sites": 6, "levels": [{"charges": "+2/+1", "above_valence_edge_in_hse06_ev": {"mean": 0.67, "standard_deviation": 0.29, "sites": 6}, "below_conduction_edge_in_hse06_ev": {"mean": 6.82, "standard_deviation": 0.29, "sites": 6}, "above_valence_edge_by_site_in_hse06_ev": [0.69, 0.56, 1.15, 0.25, 0.72, 0.69], "above_valence_edge_in_r2scan_ev": {"mean": -0.1, "standard_deviation": 0.25, "sites": 6}}, {"charges": "+1/0", "above_valence_edge_in_hse06_ev": {"mean": 5.37, "standard_deviation": 0.19, "sites": 6}, "below_conduction_edge_in_hse06_ev": {"mean": 2.12, "standard_deviation": 0.22, "sites": 6}, "above_valence_edge_by_site_in_hse06_ev": [5.21, 5.27, 5.26, 5.5, 5.69, 5.31], "above_valence_edge_in_r2scan_ev": {"mean": 4.53, "standard_deviation": 0.18, "sites": 6}}, {"charges": "0/−1", "above_valence_edge_in_hse06_ev": {"mean": 5.83, "standard_deviation": 0.4, "sites": 6}, "below_conduction_edge_in_hse06_ev": {"mean": 1.66, "standard_deviation": 0.37, "sites": 6}, "above_valence_edge_by_site_in_hse06_ev": [6.36, 6.19, 5.58, 5.95, 5.3, 5.63], "above_valence_edge_in_r2scan_ev": {"mean": 4.67, "standard_deviation": 0.37, "sites": 6}}, {"charges": "+1/−1", "above_valence_edge_in_hse06_ev": {"mean": 5.6, "standard_deviation": 0.16, "sites": 6}, "below_conduction_edge_in_hse06_ev": {"mean": 1.89, "standard_deviation": 0.14, "sites": 6}, "above_valence_edge_by_site_in_hse06_ev": [5.78, 5.73, 5.42, 5.72, 5.5, 5.47], "above_valence_edge_in_r2scan_ev": {"mean": 4.6, "standard_deviation": 0.17, "sites": 6}}], "vertical_levels": [{"from_charge": "+2", "to_charge": "+1", "above_valence_edge_in_hse06_ev": {"mean": 2.19, "standard_deviation": 0.46, "sites": 6}, "below_conduction_edge_in_hse06_ev": {"mean": 5.3, "standard_deviation": 0.46, "sites": 6}, "above_valence_edge_by_site_in_hse06_ev": [2.03, 2.52, 2.77, 1.44, 2.13, 2.24]}, {"from_charge": "+1", "to_charge": "+2", "above_valence_edge_in_hse06_ev": {"mean": -0.69, "standard_deviation": 0.08, "sites": 6}, "below_conduction_edge_in_hse06_ev": {"mean": 8.19, "standard_deviation": 0.07, "sites": 6}, "above_valence_edge_by_site_in_hse06_ev": [-0.58, -0.72, -0.8, -0.63, -0.69, -0.75], "notes_on_hse06": ["At all 6 sites it lies within the valence band."]}, {"from_charge": "+1", "to_charge": "0", "above_valence_edge_in_hse06_ev": {"mean": 6.97, "standard_deviation": 0.11, "sites": 6}, "below_conduction_edge_in_hse06_ev": {"mean": 0.53, "standard_deviation": 0.14, "sites": 6}, "above_valence_edge_by_site_in_hse06_ev": [6.79, 6.96, 6.9, 7.06, 7.02, 7.07]}, {"from_charge": "0", "to_charge": "+1", "above_valence_edge_in_hse06_ev": {"mean": 3.33, "standard_deviation": 0.47, "sites": 6}, "below_conduction_edge_in_hse06_ev": {"mean": 4.17, "standard_deviation": 0.48, "sites": 6}, "above_valence_edge_by_site_in_hse06_ev": [3.54, 2.72, 3.3, 3.36, 4.06, 2.98]}, {"from_charge": "0", "to_charge": "−1", "above_valence_edge_in_hse06_ev": {"mean": 7.37, "standard_deviation": 0.18, "sites": 6}, "below_conduction_edge_in_hse06_ev": {"mean": 0.12, "standard_deviation": 0.2, "sites": 6}, "above_valence_edge_by_site_in_hse06_ev": [7.44, 7.1, 7.32, 7.38, 7.65, 7.32], "notes_on_hse06": ["At 1 of the 6 sites it lies within the conduction band."]}, {"from_charge": "−1", "to_charge": "0", "above_valence_edge_in_hse06_ev": {"mean": 3.79, "standard_deviation": 0.32, "sites": 6}, "below_conduction_edge_in_hse06_ev": {"mean": 3.7, "standard_deviation": 0.31, "sites": 6}, "above_valence_edge_by_site_in_hse06_ev": [4.06, 3.97, 3.77, 3.95, 3.85, 3.17]}], "u_by_charge_in_hse06_ev": {"+1": {"mean": 4.7, "standard_deviation": 0.39, "sites": 6}, "0": {"mean": 0.46, "standard_deviation": 0.54, "sites": 6}}, "states_in_hse06": [{"charge": "+2", "sites_by_where_its_carriers_lie": {"on or beside the defect": 6}, "sites_where_it_is_the_lowest_of_the_charges_tried_somewhere_in_the_gap": 6, "sites_by_unpaired_electrons": {"1": 6}, "sites_by_element_with_most_spin": {"Cu": 6}, "spin_on_the_added_Cu_where_the_state_has_unpaired_electrons": {"mean": 0.76, "standard_deviation": 0.02, "sites": 6}, "bonds_of_the_added_Cu": {"O": {"mean_number": 3.7, "mean_length_angstrom": 1.99}}, "formation_energy_in_r2scan_ev": {"mean": -0.83, "standard_deviation": 0.23, "sites": 6}}, {"charge": "+1", "sites_by_where_its_carriers_lie": {"on or beside the defect": 6}, "sites_where_it_is_the_lowest_of_the_charges_tried_somewhere_in_the_gap": 6, "sites_by_unpaired_electrons": {"0": 6}, "bonds_of_the_added_Cu": {"O": {"mean_number": 2.2, "mean_length_angstrom": 2.01}}, "formation_energy_in_r2scan_ev": {"mean": -0.93, "standard_deviation": 0.15, "sites": 6}}, {"charge": "0", "sites_by_where_its_carriers_lie": {"on or beside the defect": 6}, "sites_where_it_is_the_lowest_of_the_charges_tried_somewhere_in_the_gap": 5, "sites_by_unpaired_electrons": {"1": 6}, "sites_by_element_with_most_spin": {"Cu": 6}, "spin_on_the_added_Cu_where_the_state_has_unpaired_electrons": {"mean": 0.74, "standard_deviation": 0.06, "sites": 6}, "bonds_of_the_added_Cu": {"O": {"mean_number": 0.2, "mean_length_angstrom": 2.4}}, "formation_energy_in_r2scan_ev": {"mean": 3.6, "standard_deviation": 0.07, "sites": 6}}, {"charge": "−1", "sites_by_where_its_carriers_lie": {"on or beside the defect": 6}, "sites_where_it_is_the_lowest_of_the_charges_tried_somewhere_in_the_gap": 6, "sites_by_unpaired_electrons": {"0": 6}, "bonds_of_the_added_Cu": {"Si": {"mean_number": 1.0, "mean_length_angstrom": 2.23}, "O": {"mean_number": 0.5, "mean_length_angstrom": 1.96}}, "formation_energy_in_r2scan_ev": {"mean": 8.27, "standard_deviation": 0.38, "sites": 6}}], "film": {"cells": 6, "atoms_in_a_cell": {"O": 72, "Si": 36}, "atoms_of_all_its_cells_by_number_of_bonds_in_r2scan": {"O": {"2": 432}, "Si": {"4": 216}}, "density_in_r2scan_rvv10_g_per_cm3": 2.26, "static_dielectric_constant_in_r2scan": 3.8, "electronic_dielectric_constant_in_r2scan": 2.14, "gap_in_hse06_ev": 7.49, "gap_in_r2scan_ev": 6.37, "cells_found_to_trap_one_hole_stably_with_nothing_added_in_hse06": "2 of 6", "cells_found_to_trap_one_electron_stably_with_nothing_added_in_hse06": "1 of 6"}, "notes_on_the_results": {"warnings": ["HSE06 often shares a hole between two O in silica, as at five of our six sites of Al there, where spin resonance finds it on one."]}, "run_times": ["a batch of r²SCAN relaxations in our DFT code, 170 runs (108 to 109 atoms): 14 to 801 s each on 16 vCPUs (AMD EPYC, Intel Xeon).", "a batch of r²SCAN single points in our DFT code, 6 runs (108 atoms): 9 to 12 s each on 16 vCPUs (AMD EPYC).", "a batch of HSE06 relaxations in our DFT code, 50 runs (108 to 109 atoms): 41 to 579 s each on 16 vCPUs (AMD EPYC).", "a batch of HSE06 single points in our DFT code, 12 runs (108 to 109 atoms): 28 to 6,712 s each on 16 vCPUs (AMD EPYC)."]}